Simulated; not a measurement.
{"property": "capture of carriers at a defect's level", "host": "wurtzite AlN", "formula": "AlN", "space_group": "P6_3mc", "defect": "Li on a site of Al next to a vacancy of N", "symbol": "Li_Al–v_N", "level": "(-1/-2)", "series": ["Capture at the levels of Li_Al–v_N in wurtzite AlN", "Capture at the (-1/-2) level of Li_Al in wurtzite AlN, alone and with a neighbouring defect", "Capture at the (-1/-2) level of v_N in wurtzite AlN, alone and with a neighbouring defect"], "method": "Every value is calculated by DFT, and not measured, in our plane-wave PAW DFT code. Each is under its method's name: the screened hybrid HSE06; DD-r²SCAN, which is r²SCAN with a share of 1/ε∞ = 0.236 of unscreened exact exchange; the middle-range hybrid HISS; or plain r²SCAN, whose gap is too narrow. The cell has 160 sites, on r²SCAN's lattice, with one mean-value k-point and smooth cutoffs centred on 480 eV (HSE06 and HISS) and 510 eV (DD-r²SCAN and r²SCAN). Each charge's start came from a search of many sites, shapes and spins in r²SCAN and HSE06, on an earlier build. HSE06 relaxed those starts. To find two states that a downhill path joins, one charge's structure is then given the other charge and relaxed. Each method relaxed both states at those spins, and followed each along the line through the minima, with closed shells kept unpolarised. Lower electronic states were searched for at both minima's structures, and not at the other points. The points take a looser SCF tolerance than the default, which moved a test's energy by under 0.2 meV. Where the carrier leaves its orbital on the defect, the difference of the two curves is extended as a straight line. Levels have Kumagai and Oba's correction (Phys. Rev. B 89, 195205), and count from that method's own band edges. The ions beyond the cell are added, as a second vibration that a point charge displaces, to the relaxation energies, Huang–Rhys factors, light, barriers and cross-sections. Cross-sections follow Alkauskas, Yan and Van de Walle (Phys. Rev. B 90, 075202), on each method's anharmonic curves. All take HSE06's electron–phonon coupling with the bands within 26 meV of the edge, uncorrected for the cell's charge, and a point charge's Sommerfeld factor at HSE06's harmonic mean mass. That analysis is by our own code. There is no spin–orbit coupling, dispersion term, vibrational entropy or narrowing of the gap by vibrations.", "lab_check": {"result": "This kind missed most of the marks that were set before it was compared with measurements. Only its levels passed. The figures are HSE06's, mostly for Si, Ge and GaN, and no gate oxide or silicon nitride was checked.", "levels": "Passed in HSE06 and DD-r²SCAN, and missed in the other two. 55 of 57 were found, and missed by 0.13 eV on average (10% of the gap), and by up to 0.67. DD-r²SCAN's missed by 0.13, HISS's by 0.18 and r²SCAN's by 0.28. Differences within a host missed by 0.14 eV, which is 90% of their mean size, though those over 0.2 eV had the right sign in 93% of pairs. The only three in oxides (Ga₂O₃ and ZnO) were all about 0.4 eV too shallow (34 to 71% of their depth). HSE06's gaps of GaN and AlN are 8% too narrow, and the other hybrids' 5 to 16% too wide. Oxides' gaps may be further off.", "relaxation_energies": "Missed. 20 were too large by 0.17 eV on average (53% of the measured mean), as an offset and not a factor, and the other hybrids' were larger still. In GaN about 0.07 eV of that comes from how the measured ones are defined. Changes within a host were good to 28%, and those over 0.1 eV had the right sign in 96% of pairs. Ten phonon energies were 37% too low, largely as they leave out the ions beyond the cell.", "light": "Missed. All 16 energies were too low, by 0.45 eV on average (17%; DD-r²SCAN's missed by 12% and HISS's by 11%) and by up to 1.3 in ZnO, though changes over 0.2 eV within a host all had the right sign. Ten widths in GaN were within 11% on average, but their order was unreliable.", "cross_sections": "Missed badly. 30 of 44 got a value. The 16 that release under three times their relaxation energy were off by a median factor of 10, and by up to 10⁵. The other 14 were off by a median factor of about 6,000, and by up to 10¹⁰ or more, nearly all too low, as were all 7 at attractive centres.", "barriers": "Missed. The cross-sections' own had a value for only 11, which missed by 0.02 eV on average, or as much as their size. Of the 16 classical barriers on the curves, 8 were under 0.1 eV, and the rest were 0.12 to 2.3 eV. So a high barrier or a small cross-section here doesn't show that the real capture is slow."}, "known_error": "A random sample, of 69 levels of 25 defects, was repeated in HSE06 in a cell about twice as large, at one k-point. In gaps over 2 eV the levels moved by 0.3% of the gap on average, the relaxation energies by 1.5% of their mean and the barriers by 5% of theirs. In narrower gaps those were 1.3%, 7% and 27%, the last mostly in a few cases. Cross-sections typically moved under twofold, but at worst by over 10⁵ (in Ge). By the later, fuller set of those repeats, about one in nine distances between the minima, and one in seven Huang–Rhys factors, moved by 10% or more. Searching 26 crossings in all coordinates changed their barriers by about 20% of their mean, and lowered 5 by over 0.1 eV. In a small cell, VASP's HSE06 repeated 172 sums of the two relaxation energies to 0.3% of their mean in the wider gaps, and to 0.5% in the narrower. In one more it ended in another electronic state, and was 55% higher. A barrier that rests on an extended curve is rough. Searching 61 defects again, with three times the random moves, found a lower state at 7 of their 183 stable charges (4%).", "definitions": "Q is the mass-weighted distance along the straight line from the higher charge's minimum (x = 0) to the lower's (x = 1). A charge's relaxation energy is its energy at the other's structure above its own minimum. Its phonon energy is from the cell's curvature along Q about that minimum, and its Huang–Rhys factor counts the phonons in its relaxation. A barrier on the curves is the least classical energy at which the two states meet, with the carrier at its band's edge. Tunnelling or a crossing off the line can make a real activation energy far lower, and a repulsive centre's field adds to it. Marcus's is (released − λ)²/4λ, for the mean relaxation energy λ, where the two are within twofold. A capture is inverted if it releases more than the final charge's relaxation energy. Light's energies are vertical ones, between the level and that band's edge. They're given where they lie in the gap and both charges keep the carrier on the defect, and don't show that it glows. A width is at half height, for a Gaussian. It takes one vibration along the line for all those in the cell, and so is narrower than they would give wherever soft and stiff ones both take part. A cross-section is for direct capture by many phonons alone, into one final structure, and is the coefficient over √(3kT/m), with the density-of-states mass. It leaves out capture through excited or hydrogen-like states, other vibrations, Auger capture and light, so a real one can be far larger. The carrier is taken to be in its band, though many oxides trap holes by themselves. A host's atom between the sites, with an empty site beside it, has sometimes just swung aside by about 1 Å, with its bonds whole. A small v is a vacancy.", "band_gap_eV": {"HSE06": 5.59, "DD-r²SCAN": 6.65, "HISS": 6.62, "r²SCAN": 4.91}, "level_above_valence_band_eV": {"HSE06": 5.45, "DD-r²SCAN": 5.97, "HISS": 6.05, "r²SCAN": 4.83}, "distance_between_the_minima_u½Å": {"HSE06": 1.55, "DD-r²SCAN": 1.56, "HISS": 1.57, "r²SCAN": 1.54}, "longest_move_of_an_atom_Å": {"HSE06": 0.16, "DD-r²SCAN": 0.16, "HISS": 0.16, "r²SCAN": 0.16}, "part_of_each_relaxation_energy_from_ions_beyond_the_cell_eV": 0.2, "states": [{"charge": -1, "net_spin_μB": 0, "structure_in_HSE06": "One Li lies on a 4-fold site of Al, with 3 N at 1.96 to 1.99 Å. A 4-fold site of N is empty, 2.05 Å from the Li.", "relaxation_energy_eV": {"HSE06": 0.83, "DD-r²SCAN": 0.88, "HISS": 0.91, "r²SCAN": 0.82}, "phonon_energy_meV": {"HSE06": 46, "DD-r²SCAN": 48, "HISS": 48, "r²SCAN": 47}, "Huang_Rhys_factor": {"HSE06": 15.0, "DD-r²SCAN": 16.0, "HISS": 16.0, "r²SCAN": 15.0}}, {"charge": -2, "net_spin_μB": 1, "structure_in_HSE06": "One Li lies on a 4-fold site of Al, with 3 N at 1.97 to 2.02 Å. A 4-fold site of N is empty, 1.99 Å from the Li.", "relaxation_energy_eV": {"HSE06": 0.8, "DD-r²SCAN": 0.86, "HISS": 0.88, "r²SCAN": 0.79}, "phonon_energy_meV": {"HSE06": 48, "DD-r²SCAN": 50, "HISS": 50, "r²SCAN": 48}, "Huang_Rhys_factor": {"HSE06": 14.0, "DD-r²SCAN": 15.0, "HISS": 15.0, "r²SCAN": 14.0}}], "electron_capture": {"reaction": "Li_Al–v_N(-1) + e⁻ → Li_Al–v_N(-2)", "centre": "repulsive", "energy_released_eV": {"HSE06": 0.15, "DD-r²SCAN": 0.67, "HISS": 0.57, "r²SCAN": 0.07}, "barrier_on_the_curves_eV": {"DD-r²SCAN": 0.01, "HISS": 0.03}, "Marcus's_barrier_eV": {"HSE06": 0.14, "DD-r²SCAN": 0.01, "HISS": 0.03, "r²SCAN": 0.17}, "absorbed_light_that_frees_the_carrier_eV": {"HSE06": 0.98, "DD-r²SCAN": 1.56, "HISS": 1.48, "r²SCAN": 0.9}, "direct_multiphonon_cross_section_at_300_K_cm²": {"HSE06": 5e-20, "DD-r²SCAN": 5.7e-18, "HISS": 3.1e-18, "r²SCAN": 1.3e-20}, "its_range_among_the_hybrids_in_decades": 2.1, "in_HSE06": {"coupling_eV_per_u½Å": 0.02, "coupling_taken_at": "Li_Al–v_N(-2)", "Sommerfeld_factor_at_300_K": 0.0077, "coefficient_at_300_K_cm³_per_s": 1.1e-12, "cross_section_cm²": {"150 K": 2.7e-21, "450 K": 2.4e-19}, "its_activation_energy_near_300_K_eV": 0.11}}, "hole_capture": {"reaction": "Li_Al–v_N(-2) + h⁺ → Li_Al–v_N(-1)", "centre": "attractive", "energy_released_eV": {"HSE06": 5.45, "DD-r²SCAN": 5.97, "HISS": 6.05, "r²SCAN": 4.83}, "barrier_on_the_curves_eV": {"HSE06": "over 2.5", "DD-r²SCAN": "over 2.5", "HISS": "over 2.5", "r²SCAN": "over 2.5"}, "Marcus's_barrier_eV": {"HSE06": "over 2.5", "DD-r²SCAN": "over 2.5", "HISS": "over 2.5", "r²SCAN": "over 2.5"}, "emitted_light_eV": {"HSE06": 4.61, "DD-r²SCAN": 5.09, "HISS": 5.14, "r²SCAN": 4.01}, "its_width_at_0_K_eV": {"HSE06": 0.54, "DD-r²SCAN": 0.55, "HISS": 0.56, "r²SCAN": 0.54}, "doubts_on_the_cross_section": "In HSE06 the capture releases over three times its relaxation energy, where one vibration gives far too little, and other routes usually take over. An attractive centre often captures much faster through its hydrogen-like states.", "direct_multiphonon_cross_section_at_300_K_cm²": {"HSE06": "under 1e-24", "DD-r²SCAN": "under 1e-24", "HISS": "under 1e-24", "r²SCAN": "under 1e-24"}, "in_HSE06": {"coupling_eV_per_u½Å": 0.023, "coupling_taken_at": "Li_Al–v_N(-1)", "Sommerfeld_factor_at_300_K": 32.0}}, "agreement_between_methods": {"the_level_lies": {"in the gap's upper half": "HSE06, DD-r²SCAN, HISS and r²SCAN"}, "the_lower_barrier_on_the_curves_is": {"the electron's": "HSE06, DD-r²SCAN, HISS and r²SCAN"}, "the_electron's_capture_is": {"not inverted": "HSE06, DD-r²SCAN, HISS and r²SCAN"}, "the_hole's_capture_is": {"inverted": "HSE06, DD-r²SCAN, HISS and r²SCAN"}, "range_of_λ_among_the_hybrids_as_percent_of_its_mean": 9}, "atoms_in_HSE06": {"orbital_that_takes_the_carrier": "By Löwdin's projections at x = 0.5 and one k-point, which can make like atoms differ, it has 28% on Al3 (mostly p), 15% on Al2 (mostly p) and 13% on Al1 (mostly p), and 6% on the half of the atoms that is furthest from the defect.", "bonds_and_near_distances_that_change_most_Å_from_-1_to_-2": ["Al1–Al2 3.043 → 2.778", "Al1–Li1 3.220 → 3.076", "Al2–Li1 3.224 → 3.126", "N7–Al1 1.889 → 1.964", "N8–Al2 1.889 → 1.954", "Al1–N5 1.899 → 1.945", "Al4–N4 1.898 → 1.857", "N6–Al3 1.885 → 1.923", "N9–Al1 1.887 → 1.925"], "shortest_distances_between_a_vacancy's_neighbours_Å": ["Al–Al 3.04 → 2.78 (3.11 in the perfect crystal)", "Al–Al 3.02 → 2.96 (3.07 in the perfect crystal)", "Al–Al 3.02 → 3.06 (3.07 in the perfect crystal)", "Al–Li 3.22 → 3.08 (3.11 in the perfect crystal)", "Al–Li 3.20 → 3.14 (3.07 in the perfect crystal)", "Al–Li 3.22 → 3.13 (3.11 in the perfect crystal)"], "columns": "atom | place at x = 0, in Å from the defect's middle | move to x = 1, in Å | moments at x = 0 and 1, in μB", "nearest_atoms": ["Li1 | -0.84 0.49 0.32 | 0.05 -0.03 -0.02 | 0.00 0.02", "Al1 | 2.38 0.38 0.25 | -0.10 -0.12 0.03 | 0.00 0.15", "Al2 | 0.86 -2.25 0.24 | 0.06 0.10 0.08 | 0.00 0.14", "Al3 | 0.85 -0.49 -2.21 | 0.00 0.04 -0.01 | 0.00 0.20", "N1 | -2.37 -0.55 -0.35 | 0.00 0.01 0.00 | 0.00 0.00", "N2 | -0.71 2.32 -0.35 | -0.01 0.00 0.00 | 0.00 0.01", "N3 | -0.71 0.41 2.31 | 0.01 -0.01 0.01 | 0.00 0.01", "N4 | 0.85 -2.27 2.14 | -0.01 -0.06 0.10 | 0.00 0.05", "N5 | 2.38 0.40 2.15 | 0.03 0.03 0.06 | 0.00 0.04", "N6 | 0.84 -2.28 -2.80 | 0.01 0.01 -0.03 | 0.00 0.02", "N7 | 2.38 2.18 -0.33 | -0.01 -0.04 0.02 | 0.00 0.01", "N8 | -0.70 -3.16 -0.33 | 0.04 0.04 0.02 | 0.00 0.00", "N9 | 3.95 -0.49 -0.33 | -0.01 0.00 -0.01 | 0.00 0.01", "Al4 | -0.71 -3.16 2.75 | -0.01 -0.02 0.03 | 0.00 0.01"]}, "curves_in_HSE06": {"columns": "x | Q in u½Å | the cell's energy in eV above its own minimum, of Li_Al–v_N(-1) | of Li_Al–v_N(-2). Brackets mark a point that the curve leaves out, as one charge's electrons are changing their state there or before it, and a dash one that wasn't obtained.", "points": ["-2.09 | -3.23 | 2.596 | –", "-1.52 | -2.36 | 1.396 | –", "-0.99 | -1.54 | 0.596 | –", "-0.47 | -0.73 | 0.138 | (1.061)", "0.00 | 0.00 | 0.000 | 0.597", "0.25 | 0.39 | 0.039 | 0.346", "0.50 | 0.77 | 0.156 | 0.158", "0.75 | 1.16 | 0.353 | 0.040", "1.00 | 1.55 | 0.632 | 0.000", "1.47 | 2.27 | 1.379 | 0.150", "1.93 | 2.99 | 2.417 | 0.613", "2.39 | 3.70 | 3.759 | 1.414", "2.86 | 4.43 | 5.471 | 2.618"]}, "host_crystal": {"primitive_cell_Å": ["3.1071 0.0000 0.0000", "-1.5536 2.6908 0.0000", "0.0000 0.0000 4.9789"], "supercell_matrix": [[-4, 0, 0], [1, -2, 2], [2, 5, 0]], "nearest_image_Å": 12.4, "means_over_directions_in_r²SCAN": {"optical_permittivity": 4.24, "static_permittivity": 8.23, "mean_longitudinal_optical_phonon_meV": 113}, "masses_of_one_band_and_valley_in_HSE06": {"electron": {"density_of_states": 0.3, "harmonic_mean": 0.3}, "hole": {"density_of_states": 1.6, "harmonic_mean": 0.64}}}, "run_times": ["HSE06 relaxation and search for lower electronic states in our DFT code, 3 runs (159 atoms): 16 to 21 s each on one H100.", "HSE06 in our DFT code: both charges' relaxations, the points of both curves, and the searches for lower electronic states (159 atoms): 130 s on one H100.", "HSE06 relaxation of the perfect supercell, and band edges in the primitive cell, in our DFT code (160 atoms): 16 s on one H200.", "HSE06 electron–phonon couplings with the band edges in our DFT code (159 atoms): 77 s on one H100.", "DD-r²SCAN in our DFT code: both charges' relaxations, the points of both curves, and the searches for lower electronic states (159 atoms): 153 s on one H100.", "DD-r²SCAN relaxation of the perfect supercell, and band edges in the primitive cell, in our DFT code (160 atoms): 17 s on one H200.", "HISS in our DFT code: both charges' relaxations, the points of both curves, and the searches for lower electronic states (159 atoms): 158 s on one H100.", "HISS relaxation of the perfect supercell, and band edges in the primitive cell, in our DFT code (160 atoms): 34 s on one H200.", "r²SCAN in our DFT code: both charges' relaxations, the points of both curves, and the searches for lower electronic states (159 atoms): 413 s on 32 vCPUs (AMD EPYC 9755).", "r²SCAN relaxation of the perfect supercell, and band edges in the primitive cell, in our DFT code (160 atoms): 12 s on one H200."]}